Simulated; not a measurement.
{"formula": "Al4Si2O8(OH)F3", "space_group": "Pc", "property": "orbital make-up of the electronic states", "method": {"name": "r²SCAN, with Löwdin's projections of the states", "program": "our DFT code", "known_error": "In our tests on 61 crystals, our DFT code and VASP agreed within 0.05 eV on a centre and 1 point on a share nine times in ten, but another choice of orbitals often changes a share by 10 to 60% of itself, and typically moves a centre by 0.1 eV, or by 0.3 for an early metal's d and 0.7 for a metal's p."}, "notes": ["Our DFT code projects the states on free atoms' orbitals, made orthogonal by Löwdin's method, and our own script averages over energy, so counts and shares are approximate.", "A shell's centre is the mean energy of the middle 80% of its filled states, over all its element's atoms, and its marks are the means around their 10% and 90% points. Its count includes its share of the bonds, so a formally empty shell has one too.", "What a shell has below the lowest energy that is counted, as in the 2s bands of N, O and F, is left out, so its count can be short.", "Energies are from the valence-band top, and states are counted down to −12 eV. A shell may have gaps between its marks, so its centre is a mean and needn't be a level. Weight in a distant band can pull a mark far out, and the centre too.", "The shares of the highest filled and the lowest empty state are means over any states that are degenerate with them. Those within 0.3 eV can differ, since a flatter band nearby can outweigh that state.", "The remaining notes are on the crystal's structure and ground state.", "The gap in r²SCAN is typically 20 to 30% too narrow, by our tests."], "caution": "Some of these results are doubtful; see the notes after them.", "structure": {"cell": {"a": 4.663, "b": 8.843, "c": 9.594, "beta": 119.05}, "sites": [["Al", "2a", 0, 0.1193, 0], ["Al", "2a", 0.0221, 0.3809, 0.8355], ["Al", "2a", 0.3333, 0.1193, 0.3378], ["Al", "2a", 0.6874, 0.3814, 0.5002], ["H", "2a", 0.8356, -0.0029, 0.7564], ["Si", "2a", 0.3591, 0.1925, 0.6679], ["Si", "2a", 0.6587, 0.3111, 0.1676], ["O", "2a", 0.0405, 0.0033, 0.8542], ["O", "2a", 0.0514, 0.2811, 0.6673], ["O", "2a", 0.3174, 0.0063, 0.6686], ["O", "2a", 0.3129, 0.2631, 0.0108], ["O", "2a", 0.3929, 0.2417, 0.5114], ["O", "2a", 0.6278, 0.2612, 0.3253], ["O", "2a", 0.7019, 0.2421, 0.8264], ["O", "2a", 0.7193, 0.4941, 0.1682], ["O", "2a", 0.9635, 0.219, 0.1665], ["F", "2a", 0.3539, 0.498, 0.3605], ["F", "2a", 0.6683, 0.003, 0.4814], ["F", "2a", 0.9687, 0.4988, 0.9748]], "relaxed_in": "r²SCAN", "starting_structure": "a calculated one from the Materials Project"}, "values": {"filled_shells": {"Al 3p": {"electrons_per_atom": 0.6, "centre_eV": -4.53, "lower_mark_eV": -6.6, "upper_mark_eV": -2.1}, "H 1s": {"electrons_per_atom": 0.3, "centre_eV": -5.77, "lower_mark_eV": -6.9, "upper_mark_eV": -3.5}, "Si 3p": {"electrons_per_atom": 0.9, "centre_eV": -4.52, "lower_mark_eV": -6.5, "upper_mark_eV": -2.3}, "O 2p": {"electrons_per_atom": 5.2, "centre_eV": -2.88, "lower_mark_eV": -6.3, "upper_mark_eV": -0.6}, "F 2p": {"electrons_per_atom": 5.7, "centre_eV": -4.05, "lower_mark_eV": -6.4, "upper_mark_eV": -2.0}}, "shares_within_0.3_eV_of_the_valence_band_top_percent": {"O 2p": 96, "F 2p": 2, "the rest": 1}, "shares_within_0.3_eV_of_the_conduction_band_bottom_percent": {"H 1s": 5, "Al 3p": 4, "O 2p": 3, "Si 3p": 1, "the rest": 87}, "shares_of_the_highest_filled_state_percent": {"O 2p": 96, "F 2p": 3, "the rest": 1}, "shares_of_the_lowest_empty_state_percent": {"H 1s": 5, "O 2p": 1, "the rest": 93}}, "ground_state": {"method": "r²SCAN", "program": "our DFT code", "energy_above_hull_meV_per_atom": 4, "magnetic_order": "none"}, "notes_on_the_results": {"notes": ["The rest of the states lies in shells that aren't named, such as most elements' outer s, or in no orbital, as between the atoms. At the conduction-band bottom it is so large that the named shells are a poor description."]}, "run_times": {"this_property": ["Our DFT code, r²SCAN single point with density of states (38 atoms, 54 k-points, 588-point k-mesh for the density of states): 3.5 min on 16 vCPUs (Intel Xeon)."]}}